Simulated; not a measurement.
{"formula": "CoPtGe", "space_group": "P2_1/m", "property": "magnetic ground state among collinear orders", "method": {"name": "r²SCAN", "program": "dft", "known_error": "On metals of V to Ni other than oxides and halides in our tests, it told rightly whether a magnet has a net moment or is an antiferromagnet in 82 of 96, made strong magnets' net moments 14% too large on average, and gave moments to 13 of 22 that have no magnetic order. Its competing phases and elements may have used any of our builds. Put on one zero, their energies agreed within 0.13 meV per atom in nine of ten, but about one magnetic run in fifty ended in another state."}, "notes": ["The moments are spins alone, and a site's is that within a sphere whose radius is about 0.4 of its atom's shortest bond.", "The values with spin–orbit coupling rest on a further run, with no atom moved and the spins started along c. All the others leave it out.", "Moments that are too large can reverse the polarisation's sign, as they do in iron.", "r²SCAN puts the magnetic metals Cr, Fe and Co too low in energy beside many of their compounds, so one that has been made can seem unstable, most of all where that element is among its competing phases.", "In our tests r²SCAN made most magnetic metals' net moments too large, a few by over half. A weak moment can be several times too large, and even a large one may not be real."], "caution": "Some of these results are doubtful; see the notes after them.", "values": {"magnetic_order": "ferromagnetic", "kind_of_order_is_decided_in_this_method": false, "net_moment_μB_per_formula_unit": 1.43, "magnetisation_T": 0.4, "site_moments_μB": {"Co": 1.54, "Pt": 0.05, "Ge": -0.05}, "spin_polarisation_at_fermi_level_percent": -47, "with_spin_orbit": {"sizes_of_spin_moments_μB": {"Co": 1.51}, "net_spin_moment_μB_per_formula_unit": 1.38}, "without_it_on_the_same_k_points": {"sizes_of_spin_moments_μB": {"Co": 1.52}, "net_spin_moment_μB_per_formula_unit": 1.39}, "list_of_orders": [{"order": "parallel spins", "energy_meV_per_magnetic_atom": 0}, {"order": "spins opposed in none of the Co–Co pairs at 2.54 Å, all at 2.77 Å and all at 5.99 Å", "energy_meV_per_magnetic_atom": 5.8}, {"order": "spins opposed in none of the Co–Co pairs at 2.54 Å, half at 2.77 Å and half at 5.99 Å", "energy_meV_per_magnetic_atom": 8.8}, {"order": "spins opposed in none of the Co–Co pairs at 2.54 Å, none at 2.77 Å and all at 5.99 Å", "energy_meV_per_magnetic_atom": 11.2}, {"order": "spins opposed in all of the Co–Co pairs at 2.54 Å, none at 2.77 Å and all at 5.99 Å", "energy_meV_per_magnetic_atom": 158}]}, "structure": {"cell": {"a": 3.854, "b": 3.648, "c": 5.986, "beta": 99.98}, "sites": [["Co", "2e", 0.2282, 0.25, 0.4995], ["Pt", "2e", 0.8129, 0.25, 0.8403], ["Ge", "2e", 0.6615, 0.25, 0.2273]], "relaxed_in": "r²SCAN", "starting_structure": "a calculated one from the Alexandria database"}, "ground_state": {"method": "r²SCAN", "program": "dft", "energy_above_hull_meV_per_atom": 117}, "notes_on_the_results": {"notes": ["By their coarse meshes of k-points, the list's energies can be several meV off.", "The polarisation is averaged over about 0.1 eV, and is negative since it favours the minority spin.", "The magnetic order is undecided, since the lowest states are too close to rank with confidence. One of them has opposed spins and no net moment, and the values are for another.", "This is the lowest state found from 14 collinear starts. The list's distances and energies, per Co, are from rougher runs with fewer k-points, on the structure relaxed from parallel spins. With the two compared states relaxed and with the full k-points, the best other state lies 2.4 meV per Co higher. The list leaves out further states, from +16.8 up."]}}